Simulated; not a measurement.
{"formula": "CrW2Se2S4", "space_group": "R3m", "property": "relaxed structure and formation energy", "method": {"name": "r²SCAN+rVV10", "program": "our DFT code", "known_error": "On layered crystals in our tests, it missed measured formation enthalpies by 0.08 eV per atom and volumes by 1.9% on average. Its competing phases and elements may have used one too. Put on one zero, their energies agreed within 0.13 meV per atom in nine of ten, but about one magnetic run in fifty ended in another state."}, "notes": ["A learned potential took the relaxation's first steps, and DFT finished it. No distortion of lower symmetry was looked for, except any that an order of spins or orbitals brings, so the crystal may be unstable against one.", "The values with spin–orbit coupling rest on a further run, with no atom moved and the spins started along c. All the others leave it out. In our tests on six compounds, our DFT code and VASP differed by 0.01 eV per atom on average in the coupling's effect on the formation energy.", "The hull is built from a list of measured and predicted phases of these elements, in the same method. Most of those were relaxed by a learned potential and then loosely by DFT, which in a few left the potential's cell as it was.", "In our tests the cohesive energies of 22 transition metals missed by 0.4 eV per atom on average, and a compound carries its elements' errors in proportion.", "A label such as W1 counts that element's sites, in the structure's order.", "Our list of phases has no other structure of this formula, so none was compared.", "Its gap is called direct or indirect in the zone of the magnetic cell, which is 4 times as large as the crystal's primitive cell and folds its bands.", "r²SCAN+rVV10 can choose the wrong magnetic order, or give one to a crystal that really has none."], "caution": "Some of these results are doubtful; see the notes after them.", "values": {"formation_energy_eV_per_atom": -0.784, "energy_above_hull_meV_per_atom": 59, "cohesive_energy_eV_per_atom": 5.03, "band_gap_eV": 0.15, "gap_is_direct": false, "least_direct_gap_eV": 0.72, "density_g_per_cm3": 6.96, "volume_Å3_per_atom": 18.7, "magnetic_order": "antiferromagnetic", "kind_of_order_is_decided_in_this_method": true, "net_moment_μB_per_formula_unit": 0.0, "formation_energy_with_spin_orbit_eV_per_atom": -0.767, "band_gap_with_spin_orbit_eV": 0.14, "dimensions_of_bonding": 2, "is_polar": true, "nearest_neighbours_Å": {"W–S": 2.41, "Cr–Se": 2.44}, "neighbours": {"Cr": "6 Se at 2.44 Å [CrSe₆ trigonal prism]", "W1 and W2": "6 S at 2.41 Å and 6 W at 3.20 Å [WS₆ trigonal prism]", "Se1 and Se2": "3 Cr at 2.44 Å", "S1, S2, S3 and S4": "3 W at 2.41 Å"}, "shortest_distances_of_other_pairs_Å": {"Cr–Cr": 3.2}, "lowest_mixture_of_other_formulas": [{"formula": "WS2", "space_group": "P6_3/mmc", "share_of_atoms": 0.667, "formation_energy_eV_per_atom": -0.916, "structure_is_from": "the Materials Project"}, {"formula": "Cr2Se3", "space_group": "R-3", "share_of_atoms": 0.278, "formation_energy_eV_per_atom": -0.834, "structure_is_from": "the Materials Project"}, {"formula": "Se", "share_of_atoms": 0.056}], "energy_above_that_mixture_meV_per_atom": 59}, "structure": {"cell": {"a": 3.199, "c": 56.987}, "sites": [["Cr", "3a", 0, 0, 0], ["W", "3a", 0, 0, 0.2213], ["W", "3a", 0, 0, 0.4454], ["Se", "3a", 0, 0, 0.3053], ["Se", "3a", 0, 0, 0.3614], ["S", "3a", 0, 0, 0.0848], ["S", "3a", 0, 0, 0.1393], ["S", "3a", 0, 0, 0.5273], ["S", "3a", 0, 0, 0.5818]], "relaxed_in": "r²SCAN+rVV10", "before_relaxation": {"source": "a calculated one from the Alexandria database", "space_group": "P3m1", "cell": {"a": 3.195, "c": 21.586}, "sites": [["Cr", "1a", 0, 0, 0], ["W", "1a", 0, 0, 0.3497], ["W", "1b", "1/3", "2/3", 0.6737], ["Se", "1b", "1/3", "2/3", 0.0731], ["Se", "1b", "1/3", "2/3", 0.9269], ["S", "1a", 0, 0, 0.601], ["S", "1a", 0, 0, 0.7465], ["S", "1b", "1/3", "2/3", 0.277], ["S", "1b", "1/3", "2/3", 0.4225]]}}, "notes_on_the_results": {"notes": ["The crystal's relaxation began in space group P3m1 with 9 atoms in the primitive cell, and didn't keep that symmetry.", "Through its 6 Se, Cr shares edges with 6 Cr. Through its 6 S, each W shares edges with 6 W.", "The strongest bonds, judged by their lengths, form layers, and the shortest contact between those is S–S at 3.62 Å.", "The formation energy is relative to antiferromagnetic bcc Cr, bcc W, trigonal Se and orthorhombic S₈.", "Calculated moments can open a gap as narrow as this crystal's in one that is really a metal, as r²SCAN's do in TaSe₂, though a real gap may also be wider."]}, "run_times": {"relaxation_and_ground_state": ["The learned potential PET-OMat, first guess at the structure, which DFT may not use (9 atoms): 14 s on 4 vCPUs (AMD EPYC).", "Our DFT code, r²SCAN+rVV10 single point, 12 runs (9 atoms): from 9 s (144 k-points, light settings) to 19 s (225 k-points, spin-polarised, light settings) on 4 vCPUs (AMD EPYC), summing to 2.9 min.", "Our DFT code, r²SCAN+rVV10 single point, 12 runs (light settings): from 10 s (9 atoms, 288 k-points, spin-polarised) to 76 s (36 atoms, 64 k-points, spin-polarised) on 16 vCPUs, summing to 6.0 min.", "Our DFT code, r²SCAN+rVV10 relaxation, 13 runs: from 6 s (9 atoms, 144 k-points, 2 steps) to 2.4 min (36 atoms, 32 k-points, spin-polarised, 10 steps) on 16 vCPUs (AMD EPYC), summing to 9.8 min.", "Our DFT code, r²SCAN+rVV10 single point with band energies, 4 runs (36 atoms, spin-polarised): from 45 s (18 k-points, bands at 15 k-points) to 2.6 min (60 k-points, bands at 65 k-points) on 16 vCPUs (AMD EPYC), summing to 7.1 min.", "Our DFT code, r²SCAN+rVV10+SOC single point with band energies (36 atoms, 18 k-points, bands at 15 k-points): 17 min on 16 vCPUs (AMD EPYC).", "Together these used 11 vCPU-hours."]}}